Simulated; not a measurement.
{"formula": "SrTh2Se5", "space_group": "P2_1/c", "property": "orbital make-up of the electronic states", "method": {"name": "r²SCAN+rVV10, with Löwdin's projections of the states", "program": "our DFT code", "known_error": "In our tests on 61 crystals, our DFT code and VASP agreed within 0.05 eV on a centre and 1 point on a share nine times in ten, but another choice of orbitals often changes a share by 10 to 60% of itself, and typically moves a centre by 0.1 eV, or by 0.3 for an early metal's d and 0.7 for a metal's p."}, "notes": ["Our DFT code projects the states on free atoms' orbitals, made orthogonal by Löwdin's method, and our own script averages over energy, so counts and shares are approximate.", "A shell's centre is the mean energy of the middle 80% of its filled states, over all its element's atoms, and its marks are the means around their 10% and 90% points. Its count includes its share of the bonds, so a formally empty shell has one too.", "Energies are from the valence-band top, and states are counted down to −12 eV, or −17 for Th 6d and Se 4p. A shell may have gaps between its marks, so its centre is a mean and needn't be a level. Weight in a distant band can pull a mark far out, and the centre too.", "The shares of the highest filled and the lowest empty state are means over any states that are degenerate with them. Those within 0.3 eV can differ, since a flatter band nearby can outweigh that state.", "In reality the 5f states of Th are much changed by spin–orbit coupling and by correlation, which are left out, so their figures are only a rough guide.", "The rest of the states lies in shells that aren't named, such as most elements' outer s, or in no orbital, as between the atoms. Most metals' empty p shells aren't projected on, so their neighbours' counts and shares take in part of that weight.", "The empty d shell of Sr is projected on for the shares, and not for the counts.", "The d shells of Sr and Th are wide enough to take in part of the neighbours' states, so their weight in the filled states can be too high.", "The f shell of Th is empty in the free atom, so its count is mixed in from other states, and its weight in the filled states depends much on the projection.", "r²SCAN puts the empty f levels of Th too low, so their share of the lowest empty states can be too high.", "These states are calculated without spin–orbit coupling, which would split Se 4p, Th 5f and Th 6d.", "The remaining notes are on the crystal's structure and ground state.", "The gap in r²SCAN+rVV10 is typically 20 to 30% too narrow, by our tests.", "With spin–orbit coupling a gap in r²SCAN+rVV10 is usually too narrow, so it needn't be nearer the real one than the gap without."], "caution": "The crystal's structure or ground state is in some doubt; see the notes after the results.", "structure": {"cell": {"a": 8.753, "b": 7.914, "c": 12.547, "beta": 89.96}, "sites": [["Sr", "4e", 0.0058, 0.0372, 0.1735], ["Th", "4e", 0.2478, 0.5751, 0.009], ["Th", "4e", 0.4983, 0.5198, 0.3207], ["Se", "4e", 0.0426, 0.174, 0.4116], ["Se", "4e", 0.263, 0.6968, 0.782], ["Se", "4e", 0.2743, 0.1714, 0.6859], ["Se", "4e", 0.2768, 0.541, 0.5013], ["Se", "4e", 0.4564, 0.1618, 0.3996]], "relaxed_in": "r²SCAN+rVV10", "starting_structure": "a measured one from the Crystallography Open Database"}, "values": {"filled_shells": {"Th 6d": {"electrons_per_atom": 2.3, "centre_eV": null, "lower_mark_eV": null, "upper_mark_eV": -1.2}, "Th 5f": {"electrons_per_atom": 0.6, "centre_eV": -1.51, "lower_mark_eV": -3.4, "upper_mark_eV": -0.4}, "Se 4p": {"electrons_per_atom": 4.6, "centre_eV": -2.11, "lower_mark_eV": -3.7, "upper_mark_eV": -0.6}}, "shares_within_0.3_eV_of_the_valence_band_top_percent": {"Se 4p": 83, "Th 5f": 9, "Th 6d": 4, "Sr 4d": 1, "the rest": 3}, "shares_within_0.3_eV_of_the_conduction_band_bottom_percent": {"Th 6d": 44, "Th 5f": 29, "Sr 4d": 12, "Se 4p": 7, "the rest": 8}, "shares_of_the_highest_filled_state_percent": {"Se 4p": 87, "Th 5f": 7, "Th 6d": 3, "Sr 4d": 1, "the rest": 2}, "shares_of_the_lowest_empty_state_percent": {"Th 6d": 44, "Th 5f": 24, "Sr 4d": 17, "Se 4p": 6, "the rest": 9}}, "ground_state": {"method": "r²SCAN+rVV10", "program": "our DFT code", "energy_above_hull_meV_per_atom": 0, "magnetic_order": "none"}, "notes_on_the_results": {"notes": ["Part of Th 6d lies far down, among the s bands, which pull its lower mark down to −11.7 eV, and can pull its centre too, which comes out at −3.58 eV, so neither is given as a value.", "The remaining notes are on the crystal's structure and ground state.", "The ground state's band edges weren't searched for again with spin–orbit coupling, so its gap with that may be too wide."]}, "run_times": {"this_property": ["Our DFT code, r²SCAN+rVV10 single point with density of states, 2 runs (32 atoms, 36 k-points, 245-point k-mesh for the density of states): 2.7 to 5.3 min each on 16 vCPUs.", "Of these, the runs added for the analysis of the shells (methods run: r²SCAN+rVV10) used 85 vCPU-minutes.", "Of these, the runs added for the analysis of the band edges (methods run: r²SCAN+rVV10) used 44 vCPU-minutes.", "A calculation may also rest on runs that weren't added for it."]}}